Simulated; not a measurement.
{"formula": "VRu3Ga2", "space_group": "P4/mmm", "property": "Bader charges", "method": {"name": "r²SCAN, with Bader's analysis of the density", "program": "our DFT code", "known_error": "In our tests on over 100 crystals, our DFT code's and VASP's mean charges of an element differed by 0.01 e in the median, and by about 0.3 e at most, in perchlorates, where our DFT code's match a calculation with all the electrons."}, "notes": ["Sites are numbered by element in the order of the structure's list, and are given only where an element's atoms differ by 0.05 e or more.", "A Bader charge is not an oxidation state: in a salt it's usually smaller, and in an alloy it also counts how the atoms share the space.", "Our own script averages the atoms' charges, and gives any maximum of the density on a bond between two like atoms of a non-metal or metalloid to those atoms.", "Electrons between the atoms, as in an electride, count as an atom's unless the density has a maximum there."], "values": {"mean_charges_e": {"V": 1.22, "Ru": -0.75, "Ga": 0.51}, "charges_of_unlike_sites_e": {"Ru1": -0.62, "Ru2": -0.81}, "mean_basin_volumes_Å3": {"V": 8.9, "Ru": 16.6, "Ga": 11.0}}, "structure": {"cell": {"a": 3.005, "c": 8.922}, "sites": [["V", "1a", 0, 0, 0], ["Ru", "1d", 0.5, 0.5, 0.5], ["Ru", "2h", 0.5, 0.5, 0.1613], ["Ga", "2g", 0, 0, 0.336]], "relaxed_in": "r²SCAN", "starting_structure": "a calculated one from the Alexandria database"}, "ground_state": {"method": "r²SCAN", "program": "our DFT code", "energy_above_hull_meV_per_atom": 46, "magnetic_order": "none"}, "run_times": {"this_property": ["Our DFT code, r²SCAN single point with Bader charges (6 atoms, 1,024 k-points): 18 s on 4 vCPUs (AMD EPYC)."]}}